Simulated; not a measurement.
{"formula": "V4Ru5Si", "space_group": "P4/mmm", "property": "orbital make-up of the electronic states", "method": {"name": "r²SCAN, with Löwdin's projections of the states", "program": "our DFT code", "known_error": "In our tests on 61 crystals, our DFT code and VASP agreed within 0.05 eV on a centre and 1 point on a share nine times in ten, but another choice of orbitals often changes a share by 10 to 60% of itself, and typically moves a centre by 0.1 eV, or by 0.3 for an early metal's d and 0.7 for a metal's p."}, "notes": ["Our DFT code projects the states on free atoms' orbitals, made orthogonal by Löwdin's method, and our own script averages over energy, so counts and shares are approximate.", "A shell's centre is the mean energy of the middle 80% of its filled states, over all its element's atoms, and its marks are the means around their 10% and 90% points. Its count includes its share of the bonds, so a formally empty shell has one too.", "Energies are from the Fermi level, and states are counted down to −12 eV, or −17 for V 3d and Si 3p. A shell may have gaps between its marks, so its centre is a mean and needn't be a level. Weight in a distant band can pull a mark far out, and the centre too.", "Densities of states are of both spins, and are converged to about 5%, except beside narrow peaks and in dips. Those at the Fermi level are averaged over about 0.1 eV, so beside a steep edge they take in its tail.", "The rest of the states lies in shells that aren't named, such as most elements' outer s, or in no orbital, as between the atoms. Most metals' empty p shells aren't projected on, so their neighbours' counts and shares take in part of that weight.", "The remaining notes are on the crystal's structure and ground state.", "r²SCAN can give a metal moments that are too large, or that the real one lacks, and can choose the wrong order."], "caution": "The crystal's structure or ground state is in some doubt; see the notes after the results.", "structure": {"cell": {"a": 2.969, "c": 14.987}, "sites": [["V", "2g", 0, 0, 0.1006], ["V", "2g", 0, 0, 0.3024], ["Ru", "1c", 0.5, 0.5, 0], ["Ru", "2h", 0.5, 0.5, 0.2], ["Ru", "2h", 0.5, 0.5, 0.4063], ["Si", "1b", 0, 0, 0.5]], "relaxed_in": "r²SCAN", "starting_structure": "a calculated one from the Alexandria database"}, "values": {"filled_shells": {"V 3d": {"electrons_per_atom": 3.8, "centre_eV": -2.73, "lower_mark_eV": -5.0, "upper_mark_eV": -0.3}, "Ru 4d": {"electrons_per_atom": 7.4, "centre_eV": -3.56, "lower_mark_eV": -5.5, "upper_mark_eV": -1.6}, "Si 3p": {"electrons_per_atom": 2.7, "centre_eV": -5.26, "lower_mark_eV": -8.2, "upper_mark_eV": -1.9}}, "states_at_the_fermi_level_per_eV_per_atom": 0.87, "mean_states_per_eV_per_atom_in_ranges_from_the_fermi_level": {"−1.5 to 0 eV": 0.5, "−0.3 to 0 eV": 0.79, "0 to 0.3 eV": 0.91, "0 to 1.5 eV": 1.58}, "shares_at_the_fermi_level_percent": {"V 3d": 68, "Ru 4d": 28, "Si 3p": 1, "the rest": 4}, "states_at_the_fermi_level_per_eV_per_atom_of_its_element": {"V 3d": 1.47, "Ru 4d": 0.49, "Si 3p": 0.069}}, "ground_state": {"method": "r²SCAN", "program": "our DFT code", "energy_above_hull_meV_per_atom": 55, "magnetic_order": "ferromagnetic", "kind_of_order_is_decided_in_this_method": false}, "notes_on_the_results": {"notes": ["Within 1.5 eV of the Fermi level the density of states, per eV and atom and averaged over about 0.1 eV, is highest (2.16) at +0.80 eV. Within 1.5 eV of the Fermi level it is lowest (0.29) at −0.85 eV.", "The remaining notes are on the crystal's structure and ground state.", "The magnetic order is undecided, since the lowest states are too close to rank with confidence."]}, "run_times": {"this_property": ["Our DFT code, r²SCAN single point with density of states (10 atoms, 432 k-points, 2,420-point k-mesh for the density of states, spin-polarised): 39 s on 16 vCPUs (AMD EPYC)."]}}